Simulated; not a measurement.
{"formula": "RuZn13", "space_group": "C2/m", "property": "electric field gradients and quadrupole couplings", "method": {"name": "r²SCAN", "program": "dft", "known_error": "In our tests on 74 crystals, 83 quadrupole couplings of various elements lay typically 10% from the measured ones, and within 25% four times in five, though small ones can be far off."}, "notes": ["The gradients are for atoms at rest. Vzz is the tensor's principal value of largest size. A coupling is the size of eQVzz/h, for the isotope's tabulated quadrupole moment Q (Stone, IAEA, INDC(NDS)-0833, 2021). A site's number counts its element's sites in the structure's order."], "caution": "Some of these results are doubtful; see the notes after them.", "structure": {"cell": {"a": 10.727, "b": 7.505, "c": 5.084, "beta": 100.65}, "sites": [["Ru", "2a", 0, 0, 0], ["Zn", "2c", 0, 0, 0.5], ["Zn", "4i", 0.2247, 0, 0.8713], ["Zn", "4i", 0.3857, 0, 0.5616], ["Zn", "8j", 0.0776, 0.2985, 0.8176], ["Zn", "8j", 0.1781, 0.1834, 0.3011]], "relaxed_in": "r²SCAN", "starting_structure": "a calculated one, made by putting other elements into a structure from the Materials Project or the Crystallography Open Database and relaxing it with the learned potential PET-OMat"}, "values": {"sites": {"Ru": {"Vzz_1e21_V_per_m2": -1.6, "asymmetry": 0.69, "isotope": "101Ru", "quadrupole_coupling_size_MHz": 17.8, "highest_NQR_line_MHz": 4.94}, "Zn1": {"Vzz_1e21_V_per_m2": -11.5, "asymmetry": 0.24, "Vzz_axis": "along c (towards a neighbouring Ru)", "isotope": "67Zn", "quadrupole_coupling_size_MHz": 34.0, "highest_NQR_line_MHz": 10.1}, "Zn2": {"Vzz_1e21_V_per_m2": -7.24, "asymmetry": 0.19, "Vzz_axis": "towards a neighbouring Ru", "isotope": "67Zn", "quadrupole_coupling_size_MHz": 21.4, "highest_NQR_line_MHz": 6.36}, "Zn3": {"Vzz_1e21_V_per_m2": 2.62, "asymmetry": 0.05, "Vzz_axis": "at 58° to its shortest bond (to Zn)", "isotope": "67Zn", "quadrupole_coupling_size_MHz": 7.72, "highest_NQR_line_MHz": 2.31}, "Zn4": {"Vzz_1e21_V_per_m2": -6.77, "asymmetry": 0.47, "Vzz_axis": "towards a neighbouring Ru", "isotope": "67Zn", "quadrupole_coupling_size_MHz": 20.0, "highest_NQR_line_MHz": 5.76}, "Zn5": {"Vzz_1e21_V_per_m2": -6.57, "asymmetry": 0.36, "Vzz_axis": "towards a neighbouring Ru", "isotope": "67Zn", "quadrupole_coupling_size_MHz": 19.4, "highest_NQR_line_MHz": 5.67}}}, "ground_state": {"method": "r²SCAN", "program": "dft", "energy_above_hull_meV_per_atom": 0, "magnetic_order": "none"}, "notes_on_the_results": {"notes": ["At Ru, a coarser mesh of k-points may change the gradient by up to a quarter, or by 0.04 × 10²¹ V/m² where it is small."]}, "run_times": {"this_property": ["r²SCAN single point with electric field gradients, 2 runs (14 atoms): 16 s (480 k-points) and 33 s (1,000 k-points) on 16 vCPUs (AMD EPYC)."]}}